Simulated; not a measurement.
{"formula": "PbO", "space_group": "Pbcm", "property": "point defect", "of": {"defect": "La on Pb's site"}, "method": {"name": "r²SCAN+rVV10 supercell at one k-point, searched from several starting structures in PBEsol, relaxed in VASP, given its energies by single points in our DFT code, corrected for its size, and set against HSE06's band edges", "program": "VASP 6.6.1 for the supercells' structures, with our DFT code for their energies, our DFT code for the band edges and the permittivity, and pydefect 0.10.1 for the correction", "known_error": "Twenty donors' levels were 0.15 eV from measured ones on average, but the seven deeper than 0.1 eV were 0.4 off and the worst 1.4; formation energies were 0.5 eV off for Schottky and Frenkel pairs, nearly all in halides, and a like calculation of neutral oxygen vacancies was 0.8 eV off. All those tests but the oxygen vacancies' had VASP's energies for the supercells, and not our DFT code's. The cells weren't relaxed again in our DFT code, which would usually change the energies only slightly."}, "notes": ["Where La has a partly filled d or f shell, its levels are less sure, since r²SCAN misplaces such a shell.", "Only the nearest neighbours are listed, so longer bonds may be left out. In such a compound of Pb, HSE06's gap may be too wide as well as too narrow, and the levels' depths err with it. The edges' error also passes into the formation energies of charged states, and of those with a shallow or localised carrier.", "The remaining notes are on the crystal's structure and ground state.", "The crystal's relaxation began in space group Pca2_1 with 8 atoms in the primitive cell, and ended within 0.03 Å of the higher symmetry of space group Pbcm.", "The gap in r²SCAN+rVV10 is typically 20 to 30% too narrow, by our tests.", "With spin–orbit coupling a gap in r²SCAN+rVV10 is usually too narrow, so it needn't be nearer the real one than the gap without."], "values": {"host_band_gap_eV": 2.96, "stable_charges": [1, 0], "transition_levels": [{"charges": "+1/0", "above_valence_band_eV": 2.95, "below_conduction_band_eV": 0.0, "kind": "shallow donor"}], "formation_energy_with_fermi_level_at_valence_band_top_eV": {"+1": -0.74, "0": 2.21, "-1": 5.49}, "formation_energy_with_fermi_level_in_mid_gap_eV": 0.73, "growth_for_these_energies": {"favours_the_defect": "most", "chemical_potentials_from_elements_at_0_K_eV": {"La": -5.68, "Pb": 0.0}, "in_equilibrium_with": ["elemental Pb", "solid Pb₄La₂O₇"]}}, "structure": {"cell": {"a": 5.93, "b": 5.508, "c": 4.706}, "sites": [["Pb", "4d", 0.2298, 0.0109, 0.25], ["O", "4d", 0.1329, 0.407, 0.25]], "relaxed_in": "r²SCAN+rVV10", "starting_structure": "a calculated one from the Materials Project"}, "ground_state": {"method": "r²SCAN+rVV10", "program": "our DFT code", "energy_above_hull_meV_per_atom": 0, "magnetic_order": "none"}, "notes_on_the_results": {"notes": ["Charges from +1 to −1 were calculated, in a supercell of 64 atoms whose images lie 11.1 Å apart. There, at one mean-value k-point, away from Γ, VASP relaxed nine defect structures with PBEsol, and then, with r²SCAN+rVV10, the best at each charge that the defect held. A relaxation stops, often at its first step in the second functional, once it is predicted to gain under 4 meV more in the first or 8 meV in the second, and that gain is counted. One that runs out of steps may have up to 50 meV left. The size correction (after Kumagai and Oba) uses a static permittivity of 9 to over 200 by axis.", "Aligned by the mean electrostatic potential, HSE06's valence-band top lies 0.39 eV below r²SCAN+rVV10's, and its conduction-band bottom 0.15 eV above r²SCAN+rVV10's, whose gap is 2.42 eV with the supercell's settings. These values leave out spin–orbit coupling, which narrows the ground state's gap by 0.12 eV. Unless it is said below, a deep level stays put while those edges move, so its depth changes by that edge's shift.", "The formation energies and levels are from single points in our DFT code with r²SCAN+rVV10, at the same k-point, on the structures that VASP relaxed: the perfect cell's and the defect's at charges of +1, 0 and −1. The elements' energies are our DFT code's too, as the chemical potentials are. The structures, the spins, the orbitals that decide which states count and the band masses are VASP's. So are r²SCAN's own gap and band edges above.", "The level (+1/0) is shallow: no deeper state of its electron was found by a search that began in PBEsol, and a hydrogen-like model with a calculated band mass of 0.34 free-electron masses binds it by under 0.01 eV. No negative state was found to be stable in the gap (though the crossing (+1/−1) lies only 0.16 eV inside the conduction band).", "At a charge of +1, it has 4 O at 2.23 to 2.41 Å, where Pb had 4 O at 2.23 to 2.46 Å.", "At a charge of −1 it or the atoms near it can rearrange, but the best such structure that was found misses being stable by 0.33 eV where it comes nearest: it has 4 O at 2.26 to 2.41 Å, where Pb had 4 O at 2.23 to 2.46 Å, and lies 0.3 Å off the site.", "O₂ is taken as no richer than at 1000 K and 1 bar, and all else is at 0 K. With the Fermi level less than 0.74 eV above the valence-band top its energy is below zero, so it would form until it had pushed the Fermi level back."]}, "run_times": {"this_property": ["Our DFT code, r²SCAN single point, 2 runs (8 atoms): 5 s (72 k-points) and 8 s (240 k-points) on 4 vCPUs (AMD EPYC 9R45).", "Our DFT code, r²SCAN single point with band energies, 4 runs (8 atoms): from 6 s (72 k-points, bands at 15 k-points) to 11 s (72 k-points, bands at 91 k-points) on 4 vCPUs, summing to 37 s.", "Our DFT code, r²SCAN single point with band energies (8 atoms, 72 k-points, bands at 49 k-points): 4 s on 16 vCPUs (AMD EPYC).", "Our DFT code, HSE06 single point with band energies (8 atoms, 64 k-points, bands at 5 k-points): 53 s on 16 vCPUs (AMD EPYC).", "Our DFT code, r²SCAN DFPT Γ-point phonons, permittivity and Born charges with their ground state (8 atoms, 96 k-points, further k-points of its own for the field's response): 1.8 min on 4 vCPUs (Intel Xeon Platinum 8375C).", "Our DFT code, r²SCAN DFPT Γ-point phonons with their ground state (8 atoms, 384 k-points): 72 s on 4 vCPUs (AMD EPYC 9R45).", "pydefect, finite-size charge corrections, 8 runs: 2 to 4 s each on 4 vCPUs, summing to 27 s.", "Our DFT code, r²SCAN+rVV10 single point, 4 runs (64 atoms, 1 k-point): from 28 s to 71 s (spin-polarised) on 4 vCPUs (Intel Xeon), summing to 3.0 min.", "Our DFT code, r²SCAN+rVV10 single point with band energies (8 atoms, 108 k-points, bands at 4 k-points): 8 s on 4 vCPUs (Intel Xeon).", "Its runs, timed or not, include those on the perfect crystal, and any on an element, but not those behind its hull of competing phases."]}}